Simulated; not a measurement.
{"formula": "Cu2InAlSe4", "space_group": "I-42m", "property": "Pockels effect", "method": {"name": "r²SCAN perturbation theory for χ⁽²⁾, the Raman tensors, the Born charges and the vibrations at Γ, in a clamped cell at 0 K and at low optical frequency", "program": "The DFT code, with our own scripts for combining those by Veithen, Gonze and Ghosez's formula", "known_error": "The error of these figures isn't known, since our tests against measurement counted no such run."}, "notes": ["Copper's filled 3d levels lie too high in r²SCAN, which often makes the gap far too narrow, so the electrons' response may be several times too large.", "The remaining notes are on the crystal's structure and ground state.", "r²SCAN puts Cu's and Ag's filled d levels too high, so such a compound's gap is typically 0.6 to 1.1 eV too narrow, and can close."], "caution": "Some of these results are doubtful; see the notes after them.", "values": {"largest_r_pm_per_V": null, "largest_n3r_pm_per_V": null, "largest_n3r_over_the_permittivity_along_the_field_pm_per_V": null}, "structure": {"cell": {"a": 5.694, "c": 11.354}, "sites": [["Cu", "4d", 0, 0.5, 0.25], ["In", "2a", 0, 0, 0], ["Al", "2b", 0, 0, 0.5], ["Se", "8i", 0.2341, 0.2341, 0.3673]], "relaxed_in": "r²SCAN", "starting_structure": "a calculated one from the Alexandria database"}, "ground_state": {"method": "r²SCAN", "program": "dft", "energy_above_hull_meV_per_atom": 5, "magnetic_order": "none"}, "notes_on_the_results": {"notes": ["This run failed a check, so its figures are only in these notes, as calculated, and aren't given as values. In r²SCAN the least direct gap is only 0.43 eV, under our limit of 0.7 eV, below which a response of third order depends strongly on the gap, and may not be converged.", "The electrons' response keeps r²SCAN's own gap, which is about 0.4 eV on its k-mesh, though a mesh can miss the band edges. The cell is clamped, as above its acoustic resonances, so the part that a piezoelectric strain adds is left out.", "r in pm/V, with its electrons' and its ions' parts in brackets, and x, y and z along a, b and c: r₄₁ = +2.01 (+1.42, +0.59), r₆₃ = +1.55 (+1.45, +0.09), and symmetry gives the rest.", "The largest coefficient for any polarisation of the light and direction of the field is 2.18 pm/V, for light polarised at θ = 50° from z and φ = 45° from x, and a field at θ = 65° from z and φ = 45° from x. The clamped permittivity along that field is 11.4.", "Of that coefficient, taken as positive, the electrons give +1.63 pm/V and the ions +0.55. The ions' largest parts come from the vibrations at 185 cm⁻¹ (+0.80 pm/V, with its kinetic energy 60% on Se and 39% on Cu), 158 cm⁻¹ (+0.61 pm/V, with 51% on Cu, 31% on Se and 15% on In) and 203 cm⁻¹ (−0.58 pm/V, with 65% on Se and 32% on In).", "The electrons' refractive index n at low frequency is 2.946 for light polarised across c and 2.976 along it. A field E changes the refractive index n by −n³rE/2.", "The product n³r reaches 56.4 pm/V, for about the same light and field as r.", "The ratio of n³r to the clamped permittivity along the field reaches 4.94 pm/V, for about the same light and field as r."]}, "run_times": {"this_property": ["r²SCAN DFPT Raman tensors and χ⁽²⁾ with their ground state (8 atoms, 4×4×4 k-mesh, 8×8×8 k-mesh for the density and further k-points of its own for the field's response): 8.7 min on 16 vCPUs (AMD EPYC).", "r²SCAN DFPT Γ-point phonons, permittivity and Born charges with their ground state (8 atoms, 200 k-points, further k-points of its own for the field's response): 86 s on 16 vCPUs (AMD EPYC).", "Together these used 2.7 vCPU-hours."]}}